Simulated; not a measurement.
{"formula": "Ag3(AsO4)2", "space_group": "P2_1/c", "property": "band gap and magnetic moments under pressure", "method": {"name": "r²SCAN, from cells of slightly less and more volume with the shape and atoms relaxed, at 0 K", "program": "dft", "known_error": "In our tests of r²SCAN on nine mostly stiff crystals without moments, the gap's dE/d ln V was on average 1.0 eV from the measured one and its dE/dP 7 meV per GPa, though a soft crystal's error per GPa can be many times that, and those tests say nothing of a magnet's slopes."}, "notes": ["The remaining notes are on the crystal's structure and ground state.", "r²SCAN can choose the wrong magnetic order, or give one to a crystal that really has none."], "caution": "The crystal's structure or ground state is in some doubt; see the notes after the results.", "values": {"gap_slope_with_pressure_meV_per_GPa": 25.1, "gap_slope_with_log_volume_eV": -1.85, "least_direct_gap_slope_with_log_volume_eV": -1.62, "log_moment_slope_with_log_volume": 0.13, "hydrostatic_bulk_modulus_GPa": 73.6}, "structure": {"cell": {"a": 5.847, "b": 11.99, "c": 5.442, "beta": 112.47}, "sites": [["Ag", "2a", 0, 0, 0], ["Ag", "4e", 0.363, 0.1538, 0.7015], ["As", "4e", 0.2492, 0.6215, 0.0967], ["O", "4e", -0.0089, 0.2061, 0.459], ["O", "4e", 0.2142, -0.0015, 0.7566], ["O", "4e", 0.2923, 0.5782, 0.816], ["O", "4e", 0.5194, 0.6781, 0.3054]], "relaxed_in": "r²SCAN", "starting_structure": "a guess, made by putting other elements into another crystal's structure, and relaxing or resizing it with learned potentials"}, "ground_state": {"method": "r²SCAN", "program": "dft", "energy_above_hull_meV_per_atom": 40, "band_gap_eV": 0.44, "magnetic_order": "ferrimagnetic"}, "notes_on_the_results": {"notes": ["With 2% less and more volume (steps of 0.02 in ln V), and the shape and atoms relaxed, in the same magnetic order, the pressure changes by +1.52 and −1.43 GPa, which is a bulk modulus of 73.6 GPa. Each 1% of volume changes a by 0.27%, b by 0.41% and c by 0.25%, and the angles too.", "The r²SCAN gap changes by +36 meV when squeezed and by −38 meV when stretched, so dE/d ln V is −1.85 eV and dE/dP is 25.1 meV per GPa.", "The least direct gap changes by +32 meV when squeezed and by −33 meV when stretched, so its dE/d ln V is −1.62 eV and its dE/dP is 22.0 meV per GPa.", "The integral of the spin density's size, which is 0.18 μB per atom, changes by −0.33% when squeezed and by +0.21% when stretched, so d ln m/d ln V is 0.13. The net moment doesn't change.", "The remaining notes are on the crystal's structure and ground state.", "The crystal's relaxation moved far from the starting structure.", "Without a U, the gap in r²SCAN of a compound with moments on an open d shell can be several times too narrow."]}, "run_times": {"this_property": ["r²SCAN relaxation in a fixed cell, 7 runs (26 atoms, 126 k-points, spin-polarised): from 44 s (2 steps) to 94 s (6 steps) on 16 vCPUs (AMD EPYC), summing to 9.0 min.", "r²SCAN single point with band energies, 3 runs (26 atoms, 126 k-points, bands at 49 k-points, spin-polarised): 39 to 42 s each on 16 vCPUs (AMD EPYC), summing to 2.0 min.", "Together these used 2.9 vCPU-hours."]}}